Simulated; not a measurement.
{"fragment": "RhI3", "formula": "RhI3", "face": "MnP-type RhSi(011)", "about": "Part of a network of reactions for the thermal atomic layer deposition of RhSi on itself. The slab was cut from the crystal at rev-vdW-DF2's lattice (a = 5.570, b = 3.107, c = 6.393 Å), and is 7.0 Å thick, with its lowest 50% of atoms held and Si outermost. In rev-vdW-DF2 it had the lowest surface energy of 38 endings of 9 low-index faces that aren't polar, each in its smallest cell, at chemical potentials midway between those of the film's equilibria with its two neighbouring solids. In rev-vdW-DF2's tests of this slab with Cl, CO and an adatom, a finer k-mesh than the energies' moved an energy of adsorption by up to 0.02 eV (1.2%), and more held layers by 0.05 eV (3.8%), where the percentages are of those energies' mean size. The film is taken to be this form of the crystal, though it may grow in another, or be amorphous.", "method": "Plane-wave PAW DFT. rev-vdW-DF2 made the structures and vibrations, from starts that learned potentials proposed, and r²SCAN+rVV10, optB88-vdW and RPBE are single points on those structures. optB88-vdW is close kin to rev-vdW-DF2, so their agreement shows little, and RPBE has no dispersion, so it binds large fragments too weakly. A star marks what is adsorbed. Each fragment is alone in its cell on a clean face, where a film that grows is crowded and rough. Energies are electronic, with no zero-point energy unless they say so. The slab is Rh48Si48, with its lowest 48 atoms held, in a cell of 1.58 nm² by 25 Å, with a dipole correction. Its k-mesh is 2×2 shifted for structures and 2×2 shifted for energies, which are extrapolated from a Gaussian smearing of 0.2 eV. Each energy had a search for lower electronic states. rev-vdW-DF2's also tested for a magnet, and the other methods have spin only where it found one. Free molecules and solids were relaxed in rev-vdW-DF2 too, in cells and meshes of their own, and each method has one cutoff for them and the slab. Atoms count as bonded within 1.22 times the sum of their covalent radii plus 0.1 Å, and hollows of different stacking aren't told apart. Wavenumbers are with the slab held still, so by the reduced mass the stretch of a bond to one of its atoms is too low, by up to about half where that atom is much the lighter.", "search": "The learned potential PET-MAD relaxed 112 starts, which were made by docking it at random sites. It then tried 64 changes to the lowest. Another learned potential relaxed 144 more starts. DFT relaxed 5 of the proposed structures.", "known_errors": ["Against 9 binding energies of H, O and small molecules on Ru, Rh and Ir, derived from measurements, the mean absolute error was 0.33 eV (29% of the mean size) in rev-vdW-DF2, 0.49 (43%) in r²SCAN+rVV10, 0.33 (29%) in optB88-vdW and 0.29 (25%) in RPBE. In rev-vdW-DF2, all of them were too strong. RPBE's error is mostly that of NH₃ and two alkanes, which it binds too weakly or not at all. In rev-vdW-DF2, 7 differences between them of over 0.2 eV (0.61 on average) were 25% off, and 100% had the right sign. So rev-vdW-DF2 missed our pass mark (0.2 eV and 25%, with differences under 50% off and 85% right in sign). Trends between faces are barely tested. No measured case had a halogen, a precursor or a large ligand, or was on Mo or a compound.", "In all 26 whole reactions that were checked against tabulated enthalpies (of metal halides, carbonyls and RuO₄), all four methods put the way from the gaseous precursor to the film too far uphill, by a mean 1.6 to 1.9 eV a molecule (47% to 57% of the mean size). Their spread doesn't show this error, and how it's shared among the steps is unknown.", "A random 75 early fragments were searched again, about three times as hard and from another seed. In rev-vdW-DF2 that found a state over 0.1 eV lower (3% of a mean formation energy) in 6 of them, by at most 0.8 eV. The larger ones among them had had about 50 to 65 starts on PET-MAD, where later ones have 112."], "first_starts_that_became_something_else_on_PET-MAD": {"RhI2* + I*": 16, "RhI* + 2 I*": 1}, "adsorption_energy_eV": {"reaction": "RhI3(g) → RhI3*", "rev-vdW-DF2": -5.14, "r²SCAN+rVV10": -5.46, "optB88-vdW": -5.05, "RPBE": -3.49, "range": "1.97 eV, 41% of their mean size (0.41 eV without RPBE)", "signs": "agree"}, "formation_energy_eV": {"reaction": "Rh(solid) + 3 HI(g) → RhI3* + 1.5 H2(g)", "rev-vdW-DF2": -4.05, "r²SCAN+rVV10": -4.33, "optB88-vdW": -4.16, "RPBE": -2.76, "range": "1.57 eV, 41% of their mean size (0.28 eV without RPBE)", "signs": "agree"}, "desorption": {"about": "Whole, by detailed balance with an ideal gas, assuming that every collision sticks with no barrier, on 15 sites a nm². It may react sooner. The adsorbate's atoms vibrate harmonically on a rigid slab, with imaginary modes and those under 50 cm⁻¹ raised to that, which understates the entropy of what is loosely bound.", "°C": [200, 300, 400], "rev-vdW-DF2_zero_point_change_on_adsorbing_eV": 0.02, "free_energy_of_adsorption_at_10_Pa_eV": {"rev-vdW-DF2": [-3.69, -3.4, -3.11], "r²SCAN+rVV10": [-4.0, -3.71, -3.42], "optB88-vdW": [-3.59, -3.3, -3.01], "RPBE": [-2.03, -1.74, -1.46]}, "log10_rate_constant_per_s": {"rev-vdW-DF2": [-35.7, -26.3, -19.8], "r²SCAN+rVV10": [-39.0, -29.1, -22.1], "optB88-vdW": [-34.7, -25.5, -19.1], "RPBE": [-18.1, -11.8, -7.4], "range": [20.9, 17.3, 14.7], "range_without_RPBE": [4.3, 3.6, 3.0]}}, "in_rev-vdW-DF2": {"bonded": "Rh to 2 Rh and 2 Si; I to 2 Rh (×2)", "bonds_to_the_slab_Å": {"Rh1–Si(s)": [2.38, 2.39], "Rh1–Rh(s)": [2.81, 2.9], "I2–Rh(s)": [2.79, 2.93], "I3–Rh(s)": [2.79, 3.06]}, "own_bonds_Å": {"Rh1–I2": 2.74, "Rh1–I3": 2.68, "Rh1–I4": 2.61}, "bader_charge_e": -0.67, "bader_charges_e": {"Rh1": -0.28, "I2": -0.06, "I3": -0.07, "I4": -0.26}, "work_function_eV": {"clean": 4.84, "with_it": 5.25}, "d_band_centre_of_the_bonded_atoms_when_clean_eV": -2.06, "largest_move_of_a_slab_atom_Å": 0.19, "wavenumbers_cm-1": "12 35 40 48 57 88 94 113 118 136 171 242", "poses_and_their_eV_above_it_on_the_structures_mesh": [["Rh to 2 Rh and 2 Si; I to 2 Rh (×2)", 0.0], ["Rh to 2 Rh and 2 Si; I to 1 Si; I to 1 Rh; I to 2 Rh", 0.01], ["Rh to 2 Rh and 2 Si; I to 1 Rh; I to 1 Si; I to 2 Rh", 0.01], ["Rh to 4 Rh and 2 Si; I to 1 Rh and 1 Si; I to 1 Si; I to 1 Rh", 0.09]], "structure_Å": "Rh1 0.00 0.00 1.72; I2 -2.36 1.40 1.80; I3 2.26 -1.44 1.87; I4 0.14 0.26 4.30; Rh(s) 1.26 -0.48 -0.86; Rh(s) -1.44 0.46 -0.66; Si(s) -0.73 -1.67 0.17; Si(s) 0.64 1.66 0.13; Rh(s) -3.42 2.49 -0.70; Rh(s) 3.28 -2.49 -0.51"}, "run_times": ["a search for a fragment's poses with the learned potential PET-MAD (100 atoms): 631 s on 16 vCPUs (Intel Xeon).", "relaxations with a learned potential, and not DFT (100 atoms): 12 s on one shared H100.", "rev-vdW-DF2 relaxation of a slab, 6 runs (96 to 100 atoms): 34 to 208 s each on 16 vCPUs (AMD EPYC).", "rev-vdW-DF2 single point on a slab, with a search for lower electronic states, 4 runs (96 to 100 atoms): 30 to 509 s each on 16 vCPUs (AMD EPYC, Intel Xeon).", "r²SCAN+rVV10 single point on a slab, with a search for lower electronic states, 2 runs (96 to 100 atoms): 138 to 144 s each on 16 vCPUs (AMD EPYC).", "optB88-vdW single point on a slab, with a search for lower electronic states, 2 runs (96 to 100 atoms): 26 to 101 s each on 16 vCPUs (AMD EPYC, Intel Xeon).", "RPBE single point on a slab, with a search for lower electronic states, 2 runs (96 to 100 atoms): 19 to 22 s each on 16 vCPUs (AMD EPYC).", "rev-vdW-DF2 force constants of an adsorbate by finite differences in the DFT code (100 atoms): 395 s on 16 vCPUs (AMD EPYC)."]}